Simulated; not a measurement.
{"formula": "Cs2(N3)I", "space_group": "P4/mbm", "property": "refractive index and optical absorption", "method": {"name": "r²SCAN+rVV10 by independent particles, moved to HSE06's gap, without excitons, local fields, phonons or spin–orbit coupling", "program": "dft", "known_error": "In our tests on 54 crystals with direct gaps over 1.2 eV, it missed the refractive index measured below the gap by 3% on average, while Abbe numbers were about a quarter too high, and absorption near the edge was often only half the measured."}, "notes": ["Local fields, which are strong in a molecule or a molecular ion, would lower the index most along its bonds, and can halve the birefringence. If p, d or f levels of I form a band edge, spin–orbit coupling mixes them, which can brighten a weak or forbidden transition, though not one that parity forbids, and can shrink the spread between polarisations.", "The onsets rest on HSE06's gap, which is too narrow in such halides, and leave out excitons, which lower a real edge and so take back part of that error. In our tests on five, that gap lay from 1.5 eV under the measured edge of absorption to 0.3 above it.", "The remaining notes are on the crystal's structure and ground state.", "r²SCAN makes azides too stable beside N₂. So an azide can seem stable though the real one would release energy by giving off N₂.", "The gap in r²SCAN+rVV10 is typically 20 to 30% too narrow, by our tests.", "With spin–orbit coupling a gap in r²SCAN+rVV10 is usually too narrow, so it needn't be nearer the real one than the gap without."], "caution": "Some of these results are doubtful; see the notes after them.", "structure": {"cell": {"a": 6.471, "c": 8.374}, "sites": [["Cs", "4e", 0, 0, 0.2606], ["N", "2c", 0, 0.5, 0.5], ["N", "4h", 0.1287, 0.6287, 0.5], ["I", "2d", 0, 0.5, 0]], "relaxed_in": "r²SCAN+rVV10", "starting_structure": "a calculated one from the Alexandria database"}, "values": {"refractive_index_at_long_wavelengths": 1.78, "electronic_permittivity": 3.18, "refractive_index_at_589_nm": 1.82, "refractive_index_at_589_nm_by_polarisation": {"across c": 1.88, "along c": 1.7}, "birefringence_at_long_wavelengths": 0.16, "birefringence_at_589_nm": 0.178, "abbe_number": 30, "onset_of_direct_absorption_at_1_per_μm_eV": 5.5, "onset_above_band_gap_eV": 0.18, "onset_of_direct_absorption_at_10_per_μm_eV": 5.77, "direct_absorption_at_589_nm_per_μm": 0, "efficiency_of_an_ideal_solar_cell_0.5_μm_thick_by_direct_absorption_percent": 0.0}, "ground_state": {"method": "r²SCAN+rVV10", "program": "dft", "energy_above_hull_meV_per_atom": 0, "magnetic_order": "none"}, "notes_on_the_results": {"notes": ["Every transition is moved up by 0.82 eV, which makes the least direct gap 5.36 eV, as in HSE06. The band gap in HSE06 is 5.32 eV, and without phonons nothing is absorbed between the two.", "The transition across r²SCAN+rVV10's least direct gap, at Z, is forbidden or nearly so: its Kane energy 2|p|²/m is under 0.01 eV. The first transition at that point whose mean Kane energy is 1 eV or more lies 0.09 eV higher.", "Some polarisation reaches 1 per μm at 5.47 eV, and at 6.08 eV all of them do, a spread of 0.60 eV. By axis, it is first reached at 5.47 eV across c and 6.08 eV along c.", "Up to 12 eV, the mean ε₂, smoothed by 0.1 eV, has peaks of 7.1 at 6.5 eV and 4.3 at 7.4 eV.", "Spin–orbit coupling, which is left out, narrows the least direct gap by 0.32 eV, and may move the onsets by as much."]}, "run_times": {"this_property": ["HSE06 single point with band energies (12 atoms, 3×3×3 k-mesh, bands at 5 k-points): 15 s on 16 vCPUs (Intel Xeon).", "r²SCAN+rVV10 single point with independent-particle optics (12 atoms, 54 k-points, 112 bands, k·p interpolation between the k-points): 57 s on 4 vCPUs (Intel Xeon).", "r²SCAN+rVV10 single point with independent-particle optics (12 atoms, 54 k-points, 1 k-point for the optics, 35 empty bands): 29 s on 4 vCPUs (Intel Xeon).", "Together these used 9.7 vCPU-minutes."]}}